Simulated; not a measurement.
{"formula": "Sr2AgSi2", "space_group": "C2/m", "property": "relaxed structure and formation energy", "method": {"name": "r²SCAN", "program": "dft", "known_error": "On alloys and other crystals with few anions or none in our tests, it missed measured formation enthalpies by 0.05 eV per atom and volumes by 1.5% on average. Its competing phases and elements may have used any of our builds. Put on one zero, their energies agreed within 0.13 meV per atom in nine of ten, but about one magnetic run in fifty ended in another state."}, "notes": ["A learned potential took the relaxation's first steps, and DFT finished it. No distortion of lower symmetry was looked for, except any that an order of spins or orbitals brings, so the crystal may be unstable against one.", "The hull is built from a list of measured and predicted phases of these elements, in the same method. Most of those were relaxed by a learned potential and then loosely by DFT, which in a few left the potential's cell as it was.", "In our tests the cohesive energies of 22 transition metals missed by 0.4 eV per atom on average, and a compound carries its elements' errors in proportion.", "The states at the Fermi level are averaged over about 0.1 eV.", "A label such as Sr1 counts that element's sites, in the structure's order.", "The formation energy is relative to fcc Sr (ferromagnetic in r²SCAN, unlike the real metal; the moments lower that metal by about 8 meV per Sr atom), fcc Ag and diamond Si.", "Our list of phases has no other structure of this formula, so none was compared."], "values": {"formation_energy_eV_per_atom": -0.452, "energy_above_hull_meV_per_atom": 37, "cohesive_energy_eV_per_atom": 3.61, "band_gap_eV": 0.0, "states_at_fermi_level_per_eV_per_atom": 0.47, "unenhanced_sommerfeld_coefficient_mJ_per_K2_per_mol_of_atoms": 1.1, "density_g_per_cm3": 4.32, "volume_Å3_per_atom": 26.09, "magnetic_order": "none", "dimensions_of_bonding": 3, "is_polar": false, "nearest_neighbours_Å": {"Si–Si": 2.32, "Ag–Si": 2.62, "Sr–Si": 3.21, "Sr–Ag": 3.26}, "neighbours": {"Sr1": "6 Si at 3.21 to 3.43 Å, 2 Ag at 3.26 Å and 4 Sr (3 at 3.88 and 1 at 3.99 Å)", "Sr2": "4 Ag (2 at 3.32 and 2 at 3.34 Å) and 7 Si at 3.33 to 3.48 Å", "Ag": "3 Si (2 at 2.62 and 1 at 2.68 Å) and 6 Sr (2 at 3.26, 2 at 3.32 and 2 at 3.34 Å)", "Si1": "1 Si at 2.32 Å, 2 Ag at 2.62 Å and 6 Sr at 3.23 to 3.48 Å", "Si2": "1 Si at 2.44 Å, 1 Ag at 2.68 Å (Si–Si–Ag 112°) and 7 Sr at 3.21 to 3.43 Å"}, "lowest_mixture_of_other_formulas": [{"formula": "SrSi", "space_group": "Cmcm", "share_of_atoms": 0.4, "formation_energy_eV_per_atom": -0.547, "structure_is_from": "the Materials Project"}, {"formula": "Sr2AgSi3", "space_group": "Fmmm", "share_of_atoms": 0.4, "formation_energy_eV_per_atom": -0.532, "structure_is_by_analogy": true}, {"formula": "SrAg2", "space_group": "Imma", "share_of_atoms": 0.2, "formation_energy_eV_per_atom": -0.287, "structure_is_from": "the Materials Project"}], "energy_above_that_mixture_meV_per_atom": 37}, "structure": {"cell": {"a": 11.484, "b": 4.547, "c": 11.274, "beta": 117.55}, "sites": [["Sr", "4i", 0.0991, 0, 0.3998], ["Sr", "4i", 0.2866, 0, 0.8441], ["Ag", "4i", 0.4332, 0, 0.1782], ["Si", "4i", 0.0409, 0, 0.9233], ["Si", "4i", 0.3963, 0, 0.3965]], "relaxed_in": "r²SCAN", "before_relaxation": {"source": "a calculated one from the Alexandria database", "space_group": "C2/m", "cell": {"a": 11.532, "b": 4.561, "c": 11.305, "beta": 117.66}, "sites": [["Sr", "4i", 0.0996, 0, 0.4003], ["Sr", "4i", 0.287, 0, 0.8435], ["Ag", "4i", 0.4322, 0, 0.1781], ["Si", "4i", 0.0419, 0, 0.9239], ["Si", "4i", 0.3956, 0, 0.3969]]}}, "notes_on_the_results": {"notes": ["No moments survive from a start with parallel spins."]}, "run_times": {"relaxation_and_ground_state": ["The learned potential PET-MAD, first guess at the structure, which DFT may not use (10 atoms): 10 s on 4 vCPUs (AMD EPYC).", "r²SCAN single point, 2 runs (10 atoms): 12 s (128 k-points, light settings) and 28 s (40 k-points, spin-polarised) on 4 vCPUs (AMD EPYC).", "r²SCAN single point, 2 runs (10 atoms): 14 s (450 k-points) and 17 s (128 k-points, spin-polarised, light settings) on 16 vCPUs.", "r²SCAN relaxation (10 atoms, 192 k-points, 6 steps): 14 s on 16 vCPUs (AMD EPYC).", "r²SCAN single point with band energies (10 atoms, 200 k-points, bands at 278 k-points): 22 s on 16 vCPUs (AMD EPYC).", "Together these used 21 vCPU-minutes."]}}